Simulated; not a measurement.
{"formula": "Rb2Ga2O(BO3)2", "space_group": "P2_1/c", "property": "band gap", "method": {"name": "HSE06, without phonons or spin–orbit coupling, but for the values that name the coupling", "program": "dft", "known_error": "In our tests on crystals other than halides to which it gave 4 to 6 eV, HSE06 missed 14 measured band gaps by 0.4 eV on average, nearly always too narrow, and 28 edges of absorption by as much, either way."}, "structure": {"cell": {"a": 8.743, "b": 7.805, "c": 11.949, "beta": 104.01}, "sites": [["Rb", "4e", 0.0316, 0.1262, 0.1261], ["Rb", "4e", 0.4414, 0.6213, 0.8472], ["Ga", "4e", 0.186, 0.5659, 0.1339], ["Ga", "4e", 0.3464, 0.1206, 0.8875], ["B", "4e", 0.1545, 0.0937, 0.4131], ["B", "4e", 0.3137, 0.6322, 0.5615], ["O", "4e", 0.0178, 0.0041, 0.3674], ["O", "4e", 0.1878, 0.7053, 0.5947], ["O", "4e", 0.2116, 0.1994, 0.3408], ["O", "4e", 0.2422, 0.0705, 0.5239], ["O", "4e", 0.2881, 0.027, 0.0122], ["O", "4e", 0.3247, 0.5352, 0.2722], ["O", "4e", 0.4549, 0.7177, 0.58]], "relaxed_in": "r²SCAN", "starting_structure": "a measured one from the Crystallography Open Database"}, "values": {"band_gap_eV": 5.62, "gap_type": "direct", "valence_top_at": "Γ", "conduction_bottom_at": "Γ", "least_direct_gap_eV": 5.62, "band_gap_with_spin_orbit_eV": 5.62}, "ground_state": {"method": "r²SCAN", "program": "dft", "energy_above_hull_meV_per_atom": 0, "band_gap_eV": 4.44, "magnetic_order": "none"}, "notes_on_the_results": {"notes": ["Spin–orbit coupling doesn't change the gap in r²SCAN on this structure, and so is taken not to change HSE06's."]}, "run_times": {"this_property": ["HSE06 single point with band energies (52 atoms, 8 k-points, bands at 4 k-points): 39 s on 32 vCPUs (AMD EPYC).", "r²SCAN+SOC single point with band energies (52 atoms, 12 k-points, with a search for the band edges over many further k-points): 59 s on 16 vCPUs (AMD EPYC).", "Together these used 37 vCPU-minutes.", "Of these, the runs added for a study of the band edges with spin–orbit coupling (methods run: r²SCAN+SOC) used 16 vCPU-minutes.", "A calculation may also rest on runs that weren't added for it."]}}